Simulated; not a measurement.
{"material": "Si₀.₂₈₁₂₅Ge₀.₇₁₈₇₅/Si₀.₄₀₆₂₅Ge₀.₅₉₃₇₅ on Si₀.₄₀₆₂₅Ge₀.₅₉₃₇₅(001)", "family": "junctions of silicon, germanium and tin", "design": {"substrate": "Si0.40625Ge0.59375", "face": "001", "first": "Si0.28125Ge0.71875", "second": "Si0.40625Ge0.59375"}, "junction": "Si₀.₂₈₁₂₅Ge₀.₇₁₈₇₅/Si₀.₄₀₆₂₅Ge₀.₅₉₃₇₅ on Si₀.₄₀₆₂₅Ge₀.₅₉₃₇₅(001)", "substrate": "Si0.40625Ge0.59375", "face": "001", "method": "VASP. Each layer is strained to the substrate's lattice and relaxed in r²SCAN+rVV10. Its band edges are HSE06's, plus the shift that spin–orbit coupling gives the valence edge in r²SCAN. A superlattice of the two, relaxed in r²SCAN, lines them up. An alloy's conduction edge is the centre of its lowest unfolded valley. Its valence edge comes from the centre of its cell's three top levels, split again by the standard three-band formula, with its parents' calculated splitting under this strain and the cell's own strength of spin–orbit coupling.", "check_against_measurements": {"summary": "Against 19 measured junctions on (001), the barrier for holes missed by 0.10 eV on average, which passed narrowly. Most were measured by only one laboratory each, 17 have pure silicon as one side, and only three differ in tin, by up to 10%. The four barriers for electrons all join silicon to alloys with at most 35% germanium, so those in germanium-rich or tin alloys are unchecked, as are junctions of germanium with its tin alloys, the (110) face and the gaps.", "properties": {"barrier for holes": {"bar": "met", "least_change_taken_as_resolved": "0.2 eV"}, "barrier for electrons": {"bar": "missed, with only four measured junctions against the six needed, though those were 0.05 eV off on average", "least_change_taken_as_resolved": "0.2 eV"}}}, "limits": "The atoms are at rest and the interfaces abrupt. Each layer is taken as coherent and uniform, whether or not it could be grown so. This method's gaps are mostly too small, by up to about 0.3 eV in cubic III–V compounds, 0.5 in cubic II–VI ones and 0.9 in ZnO, so it can close a narrow gap that is really open. Against the centre of the top levels in cells of 256 atoms, in r²SCAN without spin–orbit coupling, an alloy's valence edge was mostly within 0.04 eV, but up to 0.12 too low in alloys of very unlike anions, whose highest, partly localised level lay up to 0.18 above it. The small cell also mixes the valleys, so the conduction edge can lie 0.3 eV above the cell's lowest level, and is then uncertain by about 0.1.", "definition": "A barrier is the step in energy that a carrier meets in passing from the first layer into the second, as the mean of the superlattice's two interfaces. For electrons it is the second layer's conduction edge less the first's, and for holes the first layer's valence edge less the second's.", "barriers_eV": {"HSE06": {"electrons": -0.095, "holes": 0.121}, "HSE06 with spin–orbit coupling": {"electrons": -0.095, "holes": 0.13}}, "alignment_as_calculated": "of type II, with electrons in the second layer and holes in the first, whose edges lie 0.82 eV apart, though its smaller barrier is near enough to zero for the method's error to change the type", "first_layer": {"material": "Si0.28125Ge0.71875", "cell": "one special quasirandom structure of 32 atoms", "unstrained_a_by_Vegards_law_A": 5.589, "mean_strain_in_plane_percent": -0.5, "strain_along_growth_axis_percent": 0.21, "mean_tensile_stress_in_plane_GPa": -0.6, "mean_bond_lengths_A": {"Ge–Ge": 2.436, "Si–Ge": 2.396, "Si–Si": 2.362}, "band_gap_eV": {"HSE06": 0.988, "HSE06 with spin–orbit coupling": 0.912}, "HSE06_valleys_above_conduction_edge_eV": {"Δ": [0.0, 0.0, 0.04], "X": [0.14, 0.1, 0.13], "L": [0.18, 0.18, 0.15, 0.17], "Γ": [0.85]}, "splitting_of_top_two_valence_bands_from_its_parents_under_this_strain_eV": 0.044, "small_cells_own_highest_level_above_the_valence_edge_eV": -0.001, "structure_before_relaxing": {"cell_A": [[7.864, 0.0, 0.0], [0.0, 7.864, 0.0], [0.0, 0.0, 11.231]], "symbols": ["Si", "Si", "Si", "Ge", "Ge", "Si", "Ge", "Ge", "Ge", "Ge", "Ge", "Si", "Ge", "Ge", "Ge", "Si", "Ge", "Si", "Ge", "Ge", "Ge", "Ge", "Ge", "Ge", "Si", "Ge", "Ge", "Ge", "Ge", "Ge", "Ge", "Si"], "positions_A": [[0.0, 0.0, 0.702], [1.966, 0.0, 2.106], [1.966, 1.966, 3.51], [0.0, 1.966, 4.914], [0.0, 0.0, 6.317], [1.966, 0.0, 7.721], [1.966, 1.966, 9.125], [0.0, 1.966, 10.529], [0.0, 3.932, 0.702], [1.966, 3.932, 2.106], [1.966, 5.898, 3.51], [0.0, 5.898, 4.914], [0.0, 3.932, 6.317], [1.966, 3.932, 7.721], [1.966, 5.898, 9.125], [0.0, 5.898, 10.529], [3.932, 0.0, 0.702], [5.898, 0.0, 2.106], [5.898, 1.966, 3.51], [3.932, 1.966, 4.914], [3.932, 0.0, 6.317], [5.898, 0.0, 7.721], [5.898, 1.966, 9.125], [3.932, 1.966, 10.529], [3.932, 3.932, 0.702], [5.898, 3.932, 2.106], [5.898, 5.898, 3.51], [3.932, 5.898, 4.914], [3.932, 3.932, 6.317], [5.898, 3.932, 7.721], [5.898, 5.898, 9.125], [3.932, 5.898, 10.529]]}, "structure_after_relaxing": {"cell_A": [[7.864, 0.0, 0.0], [0.0, 7.864, 0.0], [0.0, 0.0, 11.202]], "symbols": ["Si", "Si", "Si", "Ge", "Ge", "Si", "Ge", "Ge", "Ge", "Ge", "Ge", "Si", "Ge", "Ge", "Ge", "Si", "Ge", "Si", "Ge", "Ge", "Ge", "Ge", "Ge", "Ge", "Si", "Ge", "Ge", "Ge", "Ge", "Ge", "Ge", "Si"], "positions_A": [[0.004, -0.023, 0.728], [1.939, 0.013, 2.095], [1.965, 1.939, 3.456], [0.03, 1.957, 4.867], [0.031, -0.028, 6.301], [1.965, -0.013, 7.714], [1.962, 1.936, 9.09], [0.005, 1.929, 10.53], [0.009, 3.955, 0.678], [1.988, 3.917, 2.095], [1.939, 5.925, 3.489], [0.005, 5.906, 4.888], [0.004, 3.959, 6.265], [1.957, 3.946, 7.713], [1.966, 5.93, 9.143], [0.009, 5.934, 10.535], [3.929, -0.026, 0.734], [5.926, -0.011, 2.074], [5.899, 1.936, 3.46], [3.902, 1.948, 4.866], [3.902, -0.001, 6.325], [5.899, -0.01, 7.708], [5.903, 1.962, 9.113], [3.928, 1.982, 10.529], [3.923, 3.959, 0.685], [5.876, 3.945, 2.072], [5.926, 5.931, 3.495], [3.928, 5.914, 4.889], [3.928, 3.932, 6.288], [5.907, 3.942, 7.707], [5.898, 5.902, 9.166], [3.923, 5.886, 10.535]]}}, "second_layer": {"material": "Si0.40625Ge0.59375", "cell": "one special quasirandom structure of 32 atoms", "unstrained_a_by_Vegards_law_A": 5.561, "mean_strain_in_plane_percent": 0.0, "strain_along_growth_axis_percent": -0.22, "mean_tensile_stress_in_plane_GPa": 0.2, "mean_bond_lengths_A": {"Ge–Ge": 2.44, "Si–Ge": 2.396, "Si–Si": 2.365}, "band_gap_eV": {"HSE06": 1.014, "HSE06 with spin–orbit coupling": 0.948}, "HSE06_valleys_above_conduction_edge_eV": {"Δ": [0.05, 0.05, 0.0], "X": [0.18, 0.15, 0.1], "L": [0.32, 0.33, 0.34, 0.33], "Γ": [1.19]}, "splitting_of_top_two_valence_bands_from_its_parents_under_this_strain_eV": 0.0, "small_cells_own_highest_level_above_the_valence_edge_eV": 0.006, "structure_before_relaxing": {"cell_A": [[7.864, 0.0, 0.0], [0.0, 7.864, 0.0], [0.0, 0.0, 11.122]], "symbols": ["Si", "Si", "Ge", "Ge", "Ge", "Si", "Si", "Ge", "Ge", "Ge", "Ge", "Ge", "Ge", "Si", "Ge", "Ge", "Si", "Ge", "Si", "Ge", "Ge", "Si", "Ge", "Si", "Si", "Ge", "Ge", "Si", "Ge", "Ge", "Si", "Si"], "positions_A": [[0.0, 0.0, 0.695], [1.966, 0.0, 2.085], [1.966, 1.966, 3.476], [0.0, 1.966, 4.866], [0.0, 0.0, 6.256], [1.966, 0.0, 7.646], [1.966, 1.966, 9.037], [0.0, 1.966, 10.427], [0.0, 3.932, 0.695], [1.966, 3.932, 2.085], [1.966, 5.898, 3.476], [0.0, 5.898, 4.866], [0.0, 3.932, 6.256], [1.966, 3.932, 7.646], [1.966, 5.898, 9.037], [0.0, 5.898, 10.427], [3.932, 0.0, 0.695], [5.898, 0.0, 2.085], [5.898, 1.966, 3.476], [3.932, 1.966, 4.866], [3.932, 0.0, 6.256], [5.898, 0.0, 7.646], [5.898, 1.966, 9.037], [3.932, 1.966, 10.427], [3.932, 3.932, 0.695], [5.898, 3.932, 2.085], [5.898, 5.898, 3.476], [3.932, 5.898, 4.866], [3.932, 3.932, 6.256], [5.898, 3.932, 7.646], [5.898, 5.898, 9.037], [3.932, 5.898, 10.427]]}, "structure_after_relaxing": {"cell_A": [[7.864, 0.0, 0.0], [0.0, 7.864, 0.0], [0.0, 0.0, 11.097]], "symbols": ["Si", "Si", "Ge", "Ge", "Ge", "Si", "Si", "Ge", "Ge", "Ge", "Ge", "Ge", "Ge", "Si", "Ge", "Ge", "Si", "Ge", "Si", "Ge", "Ge", "Si", "Ge", "Si", "Si", "Ge", "Ge", "Si", "Ge", "Ge", "Si", "Si"], "positions_A": [[0.025, -0.0, 0.707], [1.977, -0.007, 2.026], [1.974, 1.933, 3.428], [-0.023, 1.957, 4.84], [-0.004, 0.004, 6.306], [1.982, 0.024, 7.656], [2.002, 1.962, 9.007], [0.035, 1.932, 10.391], [-0.005, 3.933, 0.682], [2.003, 3.941, 2.048], [2.001, 5.934, 3.451], [0.013, 5.907, 4.864], [0.027, 3.927, 6.276], [1.979, 3.907, 7.66], [1.996, 5.902, 9.011], [-0.023, 5.933, 10.398], [3.908, 0.004, 0.662], [5.888, 0.026, 2.048], [5.89, 1.96, 3.456], [3.955, 1.953, 4.844], [3.935, -0.024, 6.27], [5.881, -0.028, 7.663], [5.864, 1.933, 9.034], [3.901, 1.959, 10.414], [3.935, 3.929, 0.636], [5.859, 3.905, 2.071], [5.867, 5.903, 3.48], [3.921, 5.91, 4.866], [3.905, 3.954, 6.24], [5.887, 3.962, 7.668], [5.868, 5.932, 9.04], [3.951, 5.907, 10.418]]}}, "superlattice_before_relaxing": {"cell_A": [[7.864, 0.0, 0.0], [0.0, 7.864, 0.0], [0.0, 0.0, 33.449]], "symbols": ["Si", "Si", "Si", "Ge", "Ge", "Si", "Ge", "Ge", "Ge", "Ge", "Ge", "Si", "Ge", "Ge", "Ge", "Si", "Ge", "Si", "Ge", "Ge", "Ge", "Ge", "Ge", "Ge", "Si", "Ge", "Ge", "Ge", "Ge", "Ge", "Ge", "Si", "Si", "Si", "Si", "Ge", "Ge", "Ge", "Ge", "Si", "Ge", "Si", "Ge", "Ge", "Si", "Ge", "Ge", "Ge", "Si", "Si", "Ge", "Ge", "Ge", "Si", "Si", "Ge", "Ge", "Ge", "Ge", "Ge", "Ge", "Si", "Ge", "Ge", "Si", "Ge", "Si", "Ge", "Ge", "Si", "Ge", "Si", "Si", "Ge", "Ge", "Si", "Ge", "Ge", "Si", "Si", "Si", "Si", "Ge", "Ge", "Ge", "Ge", "Ge", "Ge", "Si", "Ge", "Si", "Ge", "Si", "Ge", "Ge", "Si"], "positions_A": [[0.004, 7.842, 0.728], [1.939, 0.013, 2.095], [1.965, 1.939, 3.456], [0.03, 1.957, 4.867], [0.031, 7.836, 6.301], [1.965, 7.852, 7.714], [1.962, 1.936, 9.09], [0.005, 1.929, 10.53], [0.009, 3.955, 0.678], [1.988, 3.917, 2.095], [1.939, 5.925, 3.489], [0.005, 5.906, 4.888], [0.004, 3.959, 6.265], [1.957, 3.946, 7.713], [1.966, 5.93, 9.143], [0.009, 5.934, 10.535], [3.929, 7.838, 0.734], [5.926, 7.854, 2.074], [5.899, 1.936, 3.46], [3.902, 1.948, 4.866], [3.902, 7.863, 6.325], [5.899, 7.855, 7.708], [5.903, 1.962, 9.113], [3.928, 1.982, 10.529], [3.923, 3.959, 0.685], [5.876, 3.945, 2.072], [5.926, 5.931, 3.495], [3.928, 5.914, 4.889], [3.928, 3.932, 6.288], [5.907, 3.942, 7.707], [5.898, 5.902, 9.166], [3.923, 5.886, 10.535], [0.004, 7.842, 11.93], [1.939, 0.013, 13.297], [1.965, 1.939, 14.658], [0.03, 1.957, 16.069], [0.009, 3.955, 11.88], [1.988, 3.917, 13.297], [1.939, 5.925, 14.691], [0.005, 5.906, 16.09], [3.929, 7.838, 11.936], [5.926, 7.854, 13.276], [5.899, 1.936, 14.662], [3.902, 1.948, 16.068], [3.923, 3.959, 11.887], [5.876, 3.945, 13.274], [5.926, 5.931, 14.697], [3.928, 5.914, 16.091], [0.025, 7.864, 17.51], [1.977, 7.857, 18.829], [1.974, 1.933, 20.231], [7.841, 1.957, 21.643], [7.861, 0.004, 23.109], [1.982, 0.024, 24.459], [2.002, 1.962, 25.81], [0.035, 1.932, 27.194], [7.859, 3.933, 17.485], [2.003, 3.941, 18.851], [2.001, 5.934, 20.254], [0.013, 5.907, 21.667], [0.027, 3.927, 23.079], [1.979, 3.907, 24.463], [1.996, 5.902, 25.814], [7.842, 5.933, 27.201], [3.908, 0.004, 17.465], [5.888, 0.026, 18.851], [5.89, 1.96, 20.259], [3.955, 1.953, 21.647], [3.935, 7.84, 23.073], [5.881, 7.837, 24.466], [5.864, 1.933, 25.837], [3.901, 1.959, 27.217], [3.935, 3.929, 17.439], [5.859, 3.905, 18.874], [5.867, 5.903, 20.283], [3.921, 5.91, 21.669], [3.905, 3.954, 23.043], [5.887, 3.962, 24.471], [5.868, 5.932, 25.843], [3.951, 5.907, 27.221], [0.025, 7.864, 28.608], [1.977, 7.857, 29.927], [1.974, 1.933, 31.328], [7.841, 1.957, 32.74], [7.859, 3.933, 28.582], [2.003, 3.941, 29.948], [2.001, 5.934, 31.351], [0.013, 5.907, 32.764], [3.908, 0.004, 28.562], [5.888, 0.026, 29.949], [5.89, 1.96, 31.357], [3.955, 1.953, 32.745], [3.935, 3.929, 28.536], [5.859, 3.905, 29.971], [5.867, 5.903, 31.38], [3.921, 5.91, 32.766]]}, "superlattice_after_relaxing": {"cell_A": [[7.864, 0.0, 0.0], [0.0, 7.864, 0.0], [0.0, 0.0, 33.449]], "symbols": ["Si", "Si", "Si", "Ge", "Ge", "Si", "Ge", "Ge", "Ge", "Ge", "Ge", "Si", "Ge", "Ge", "Ge", "Si", "Ge", "Si", "Ge", "Ge", "Ge", "Ge", "Ge", "Ge", "Si", "Ge", "Ge", "Ge", "Ge", "Ge", "Ge", "Si", "Si", "Si", "Si", "Ge", "Ge", "Ge", "Ge", "Si", "Ge", "Si", "Ge", "Ge", "Si", "Ge", "Ge", "Ge", "Si", "Si", "Ge", "Ge", "Ge", "Si", "Si", "Ge", "Ge", "Ge", "Ge", "Ge", "Ge", "Si", "Ge", "Ge", "Si", "Ge", "Si", "Ge", "Ge", "Si", "Ge", "Si", "Si", "Ge", "Ge", "Si", "Ge", "Ge", "Si", "Si", "Si", "Si", "Ge", "Ge", "Ge", "Ge", "Ge", "Ge", "Si", "Ge", "Si", "Ge", "Si", "Ge", "Ge", "Si"], "positions_A": [[-0.0, 7.874, 0.728], [1.936, 0.023, 2.088], [1.967, 1.939, 3.458], [0.03, 1.957, 4.865], [0.032, 7.835, 6.3], [1.965, 7.851, 7.715], [1.962, 1.936, 9.091], [0.006, 1.928, 10.536], [0.006, 3.925, 0.678], [1.994, 3.907, 2.085], [1.937, 5.925, 3.474], [0.007, 5.907, 4.883], [0.005, 3.96, 6.263], [1.956, 3.947, 7.714], [1.966, 5.93, 9.145], [0.009, 5.935, 10.539], [3.932, 7.841, 0.736], [5.928, 7.857, 2.074], [5.897, 1.936, 3.461], [3.902, 1.949, 4.868], [3.9, 7.861, 6.324], [5.899, 7.854, 7.709], [5.904, 1.962, 9.115], [3.927, 1.983, 10.532], [3.927, 3.954, 0.672], [5.872, 3.941, 2.069], [5.928, 5.93, 3.49], [3.926, 5.913, 4.882], [3.927, 3.933, 6.289], [5.908, 3.943, 7.707], [5.899, 5.902, 9.17], [3.923, 5.885, 10.538], [0.005, 7.84, 11.936], [1.941, 0.009, 13.302], [1.968, 1.935, 14.659], [0.03, 1.934, 16.065], [0.01, 3.957, 11.887], [1.99, 3.92, 13.308], [1.941, 5.929, 14.71], [-0.002, 5.928, 16.102], [3.928, 7.837, 11.937], [5.924, 7.851, 13.276], [5.897, 1.931, 14.66], [3.902, 1.946, 16.076], [3.922, 3.96, 11.893], [5.876, 3.947, 13.28], [5.924, 5.934, 14.703], [3.935, 5.917, 16.121], [0.023, 7.845, 17.473], [1.963, 7.86, 18.82], [1.966, 1.931, 20.226], [7.84, 1.958, 21.644], [7.86, 0.004, 23.11], [1.984, 0.024, 24.458], [2.002, 1.962, 25.81], [0.036, 1.931, 27.197], [7.862, 3.951, 17.448], [1.994, 3.938, 18.841], [1.997, 5.935, 20.245], [0.014, 5.905, 21.667], [0.028, 3.927, 23.081], [1.981, 3.906, 24.463], [1.997, 5.901, 25.814], [7.842, 5.935, 27.202], [3.91, 0.01, 17.494], [5.902, 0.023, 18.845], [5.898, 1.961, 20.249], [3.956, 1.953, 21.636], [3.935, 7.84, 23.068], [5.88, 7.836, 24.466], [5.864, 1.933, 25.839], [3.9, 1.961, 27.217], [3.932, 3.921, 17.448], [5.868, 3.907, 18.859], [5.87, 5.901, 20.279], [3.92, 5.909, 21.661], [3.905, 3.953, 23.038], [5.885, 3.963, 24.471], [5.867, 5.932, 25.844], [3.952, 5.906, 27.22], [0.026, 7.864, 28.612], [1.984, 7.857, 29.927], [1.979, 1.932, 31.329], [7.842, 1.93, 32.731], [7.859, 3.933, 28.586], [2.004, 3.943, 29.951], [2.007, 5.937, 31.358], [0.009, 5.939, 32.763], [3.906, 0.003, 28.556], [5.881, 0.028, 29.943], [5.884, 1.954, 31.359], [3.953, 1.97, 32.762], [3.936, 3.931, 28.538], [5.858, 3.905, 29.978], [5.86, 5.911, 31.381], [3.925, 5.894, 32.787]]}, "run_times": ["r²SCAN+rVV10 relaxation of a strained layer in VASP, 2 runs (32 atoms): 1,657 to 3,884 s each on 16 vCPUs (AMD EPYC).", "r²SCAN and HSE06 levels of a strained layer in VASP, 2 runs (32 atoms): 1,824 to 3,236 s each on 16 vCPUs (AMD EPYC).", "r²SCAN levels of a strained layer, without and with spin–orbit coupling, in VASP, 2 runs (32 atoms): 617 to 742 s each on 16 vCPUs (AMD EPYC, Intel Xeon).", "r²SCAN relaxation of the superlattice in VASP (96 atoms): 626 s on 60 vCPUs (AMD EPYC)."]}